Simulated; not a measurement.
{"material": "P6₃/mcm Ta₅N₆(0001) on P6₃/mmc V₂GaC(0001)", "family": "joints between two conductors", "design": {"substrate": "V2GaC", "film": "Ta5N6", "fit": 1}, "method": "One abrupt interface between two stoichiometric slabs in vacuum, at 0 K, with the film strained to the substrate. Each crystal was relaxed beforehand in r²SCAN+rVV10 in VASP. The learned potential PET-MAD ranked its faces and endings, and with D3 chose the arrangement, and but for a ferromagnet set the film's thinning and inner displacements and each slab's far face, which DFT holds as they are. r²SCAN+rVV10 in our DFT code (PAW, 480 eV, dipole correction) relaxed up to 6 Å on each side of the interface, and the same atoms of each slab alone, for up to three pairs of endings. The values are those of the pair with the highest work of separation less what its two cuts cost in the potential.", "check_against_measurements": {"summary": "The works were compared with published values for 30 pairs. The 6 pairs of solid elements, whose values rest on estimated surface energies, were 0.27 J/m² off (root mean square), but the 24 of a metal on a carbide, nitride or boride, mostly measured as liquid drops and then raised by 28% (the median by which the solid metals' calculated surface energies exceed their liquids' measured surface tensions), were 1.3 J/m² too high on average, and their differences hardly beat predicting none (1.15 against 1.26 J/m²). The work functions of 41 faces, nearly all of elements, were 0.31 eV off, and 0.11 eV too low on average. Works between other compounds, and the distance, are unchecked. About a fifth of the library was added after this comparison: most of its magnets, ordered alloys and semimetals, every crystal of over 24 atoms, and those with Pr, Nd or a noble gas.", "properties": {"work of separation": {"bar": "missed, with an error in a change of 1.18 J/m², against a bar of 0.45 and 1.44 for predicting no change", "least_change_taken_as_resolved": "1.45 J/m²"}, "contact potential": {"bar": "missed, with an error in a change of 0.41 eV, against a bar of 0.30 and 0.82 for predicting no change", "least_change_taken_as_resolved": "0.45 eV"}}}, "known_limit": "Where a line on other endings gives only their values, their warnings weren't printed. Such an ending may have a field, charge in its bands, next to no gap or rearranged atoms, as about half of those in a test of junctions did.", "warnings": ["Nothing tests whether the two crystals would react, or whether this interface could be grown. Other faces, endings or oxygen contents can give very different values."], "substrate": {"formula": "V2GaC", "space_group": "P6_3/mmc", "lattice_lengths_A": [2.912, 2.912, 12.758], "face": "(0001)", "cells_in_the_ending": 1, "outer_planes_before_relaxing": "V, C at 1.1 Å, V at 2.2 Å", "bare_work_function_eV": 4.87}, "film": {"formula": "Ta5N6", "space_group": "P6_3/mcm", "lattice_lengths_A": [5.175, 5.175, 10.404], "face": "(0001)", "cells_in_the_ending": 1, "outer_planes_before_relaxing": "Ta, N₃ at 1.3 Å, Ta₃ at 2.6 Å", "bare_work_function_eV": 3.99}, "fit": "1 cell of Ta₅N₆(0001) on 3 of V₂GaC(0001), with [2-1-10] along [1-100], in 22.0 Å² and 57 atoms; the film is strained by −2.5% and −2.5% in the plane and +1.9% along its normal", "values": {"work_of_separation_J_per_m2": 2.88, "shortest_distance_across_A": 2.89, "contact_potential_eV": -0.88}, "standard_errors": {}, "definitions": {"work_of_separation_J_per_m2": "The energy to part the interface into two relaxed slabs, with the film still strained.", "shortest_distance_across_A": "The shortest distance between an atom of the substrate and one of the film.", "contact_potential_eV": "The film's work function less the substrate's, on the bare faces that join."}, "search": ["the learned potential PET-MAD, with D3's dispersion, relaxed 32 placings of 2 pairs of endings, and has a work of separation of 3.43 J/m² for this one", "V₂GaC ends, before relaxing and in one cell of its face, in V, C at 1.1 Å, V at 2.2 Å", "Ta₅N₆ ends, before relaxing and in one cell of its face, in Ta, N₃ at 1.3 Å, Ta₃ at 2.6 Å"], "other_endings": ["in the same DFT with V₂GaC ending in Ga, V at 2.1 Å, which ranks 0.12 J/m² behind: contact potential −0.34 eV and work of separation 2.76 J/m²"], "bonding": "shortest distance across 2.89 Å (Ta–V, the film's atom first); contacts within 1.17 times their covalent radii and 0.7 Å of both atoms' shortest: Ta–V 13.6 per nm² at 2.89–2.91 Å", "structure": {"cell_A": [[0.0, 5.044, 0.0], [-4.368, -2.522, 0.0], [0.0, 0.0, 43.2]], "symbols": "Ga V C V Ga V C V Ga V C V Ga V C V Ga V C V Ga V C V Ta N N N Ta Ta Ta N N N Ta Ta N N N Ta Ta Ta N N N Ta Ta N N N Ta Ta Ta N N N Ta", "substrate_atoms": 24, "positions_from_the_learned_potential_A": [[-2.91, 1.69, 7.46], [-1.46, 0.84, 9.55], [-2.91, 0.0, 10.65], [-2.91, 1.68, 11.75], [-1.46, 0.84, 13.84], [-2.91, 1.68, 15.95], [-2.93, -0.01, 17.05], [-1.45, 0.84, 18.13], [-4.37, -0.84, 7.46], [-2.91, -1.68, 9.55], [-0.0, 0.0, 10.65], [-0.0, 1.68, 11.75], [-2.91, 3.36, 13.84], [-4.37, -0.84, 15.94], [-4.37, -2.5, 17.05], [-2.92, -1.68, 18.13], [-1.46, -0.84, 7.46], [-0.0, 3.37, 9.55], [-1.46, 2.52, 10.65], [-1.46, -0.84, 11.75], [-0.0, 3.37, 13.84], [-1.46, 4.2, 15.95], [-1.44, 2.51, 17.05], [-4.36, 0.84, 18.13], [-4.36, -0.85, 35.74], [-2.94, -1.66, 34.79], [-0.0, 3.31, 34.79], [-1.41, 0.85, 34.79], [-2.88, 0.03, 33.42], [-4.35, 2.47, 33.42], [-1.49, 2.52, 33.42], [-1.44, 0.84, 32.08], [-2.91, -1.68, 32.08], [-4.37, 0.82, 32.08], [-1.45, 4.2, 30.79], [-4.36, -0.85, 30.78], [-0.01, 0.01, 29.47], [-2.91, -0.03, 29.47], [-1.43, 2.53, 29.47], [-2.91, 3.32, 28.12], [-1.49, 0.85, 28.12], [-4.33, 0.85, 28.12], [-2.91, -0.03, 26.76], [-1.43, 2.53, 26.76], [-0.01, 0.0, 26.76], [-4.36, -0.85, 25.44], [-1.45, 4.2, 25.45], [-2.91, -1.68, 24.18], [-4.37, 0.82, 24.18], [-1.44, 0.84, 24.18], [-2.88, 0.03, 22.82], [-4.35, 2.48, 22.82], [-1.49, 2.52, 22.82], [-1.42, 0.84, 21.49], [-2.93, -1.67, 21.49], [-0.0, 3.33, 21.49], [-4.36, -0.85, 20.47]], "relaxed_positions_A": [[-2.91, 1.69, 7.46], [-1.46, 0.84, 9.55], [-2.91, 0.0, 10.65], [-2.91, 1.68, 11.75], [-1.46, 0.84, 13.84], [-2.91, 1.68, 15.92], [-2.93, -0.01, 17.04], [-1.47, 0.84, 18.12], [-4.37, -0.84, 7.46], [-2.91, -1.68, 9.55], [-0.0, 0.0, 10.65], [-0.0, 1.68, 11.75], [-2.91, 3.37, 13.83], [-4.37, -0.84, 15.93], [-4.37, -2.5, 17.04], [-2.91, -1.68, 18.12], [-1.46, -0.84, 7.46], [0.0, 3.37, 9.55], [-1.46, 2.52, 10.65], [-1.46, -0.84, 11.75], [-0.0, 3.36, 13.84], [-1.46, 4.2, 15.92], [-1.44, 2.51, 17.04], [-4.37, 0.86, 18.12], [-4.36, -0.85, 35.7], [-2.94, -1.66, 34.75], [-0.0, 3.31, 34.76], [-1.4, 0.85, 34.75], [-2.88, 0.03, 33.38], [-4.35, 2.48, 33.38], [-1.49, 2.52, 33.38], [-1.44, 0.84, 32.04], [-2.91, -1.68, 32.04], [-4.36, 0.83, 32.04], [-1.45, 4.2, 30.75], [-4.36, -0.85, 30.74], [-0.01, 0.01, 29.43], [-2.91, -0.03, 29.43], [-1.43, 2.53, 29.43], [-2.9, 3.32, 28.08], [-1.48, 0.85, 28.08], [-4.33, 0.86, 28.08], [-2.91, -0.03, 26.72], [-1.43, 2.53, 26.73], [-0.01, 0.01, 26.72], [-4.36, -0.85, 25.41], [-1.45, 4.2, 25.44], [-2.91, -1.68, 24.2], [-4.36, 0.83, 24.2], [-1.44, 0.84, 24.2], [-2.87, 0.03, 22.83], [-4.35, 2.47, 22.83], [-1.5, 2.53, 22.83], [-1.42, 0.84, 21.5], [-2.92, -1.66, 21.51], [-0.01, 3.34, 21.5], [-4.36, -0.85, 20.48]], "largest_force_eV_per_A": 0.037}, "run_times": ["structure search with the learned potential PET-MAD and D3 (57 atoms): 121 s on 16 vCPUs (AMD EPYC).", "r²SCAN+rVV10 relaxation of a slab in our DFT code, 4 runs (24 to 57 atoms): 26 to 146 s each on 16 vCPUs (AMD EPYC, Intel Xeon).", "r²SCAN+rVV10 single point of a slab in our DFT code, 5 runs (24 to 57 atoms): 21 to 109 s each on 16 vCPUs (AMD EPYC).", "r²SCAN+rVV10 relaxation of a slab in our DFT code (33 atoms): 168 s on 16 vCPUs (Intel Xeon)."]}